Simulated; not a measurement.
{"formula": "Ti3InAl2", "space_group": "P4/mmm", "property": "optical response and colour of a metal", "method": {"name": "r²SCAN", "program": "dft", "known_error": "In our tests on 21 metals, its reflectance near 633 nm missed the measured one by 4 percentage points in the median, but by 19 to 28 in copper, TiN and AuAl₂, and in an earlier test by 38 in VN."}, "notes": ["The spectrum is that of independent particles, without local fields or spin–orbit coupling. The free electrons' damping isn't calculated, but taken as 0.1 eV. The transitions between bands are smeared by 0.1 eV, and their lifetimes, which would smooth peaks and dips, are left out.", "A reflectance is a flat surface's at normal incidence, and the colour is that of its mirror reflection in daylight. They and ε are means over polarisations. The film is free-standing and has that mean ε, and the sunlight is AM1.5G. The sphere is far smaller than the wavelength, and a value for a range is a mean over photon energy.", "The lowest plasmon is taken as the first energy at which ε₁ rises through zero with an ε₂ under 2, or under 5 if that zero is sharp. The strongest peak of energy loss can lie far higher. Over 8 eV ε₁ often grazes zero, so the plasmon can be many eV wide, and another zero could have counted. Its energy hasn't been tested against measurement."], "structure": {"cell": {"a": 2.883, "c": 12.278}, "sites": [["Ti", "1a", 0, 0, 0], ["Ti", "2g", 0, 0, 0.3161], ["In", "1d", 0.5, 0.5, 0.5], ["Al", "2h", 0.5, 0.5, 0.1597]], "relaxed_in": "r²SCAN", "starting_structure": "a calculated one from the Alexandria database"}, "values": {"unscreened_plasma_energy_of_free_electrons_eV": 4.24, "least_unscreened_plasma_energy_over_polarisations_eV": 2.41, "polarisation_of_plasmon_and_onset": "across c", "lowest_plasmon_eV": 15.71, "interband_onset_eV": null, "reflectance_percent": {"450 nm": 48, "550 nm": 49, "633 nm": 50, "650 nm": 50}, "permittivity_at_633_nm": {"ε1": 1.3, "ε2": 17}, "interband_ε2": {"0.5 eV": 41, "0.75 eV": 39, "1 eV": 26, "1.25 eV": 21, "1.5 eV": 19, "2 eV": 17, "3 eV": 13, "5 eV": 12}, "colour_CIELAB": {"L*": 75, "a*": 0, "b*": 1, "C*": 1}, "sunlight_absorbed_by_an_opaque_piece_percent": 45, "daylight_through_a_10_nm_film_percent": 27, "width_of_hyperbolic_range_eV": 0.0, "absorption_of_a_small_sphere_in_water_um2_per_um3": {"400 to 700 nm": 16, "700 to 1350 nm": 6.6}, "mean_interband_ε2_from_800_to_2500_nm": 27}, "ground_state": {"method": "r²SCAN", "program": "dft", "energy_above_hull_meV_per_atom": 4, "magnetic_order": "none"}, "notes_on_the_results": {"notes": ["The free electrons' plasma energy is 4.24 eV (4.9 across c and 2.4 along c). The plasmon is given for light polarised across c, where the crystal conducts best. That polarisation's ε₁ first rises through zero at 1.38 eV, but with an ε₂ of 19 that is too damped to count as a plasmon. The lowest zero that is sharp, or has little loss, is the plasmon at 15.71 eV.", "Up to 8 eV, the mean ε₂ of the transitions between bands has a local peak of 12 at 5.1 eV. For light polarised across c, the ε₂ of the transitions between bands is already over 1 at 0.3 eV, the lowest energy that is looked at, so no onset is given. A clear window, in which it stays under 1 just above the plasmon, is looked for only where the plasmon lies under 5 eV.", "The absorption of a small sphere of it in water has no strong, clear peak between 0.5 and 5 eV, but rises to 36 μm² per μm³ by 5 eV. The sphere's plasmon needs ε₁ near −3.5 and a small ε₂.", "From 2.39 eV to 3.03 eV, ε₁ is negative for one polarisation and positive for another, and that is the widest of several such stretches. But to count as hyperbolic it has to be larger in size than ε₂ in both, and no such range is 0.05 eV wide. Within that stretch it comes nearest at 2.61 eV, where ε is 0.58 + 16i across c and −0.52 + 14i along c."]}, "run_times": {"this_property": ["r²SCAN single point with independent-particle optics (6 atoms, 576 k-points, 288-point k-mesh for the optics, 75 bands, k·p interpolation between the k-points): 58 s on 4 vCPUs (AMD EPYC)."]}}